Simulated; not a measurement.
{"formula": "Y4ZrAs5", "space_group": "I4/m", "property": "plasma frequency and Fermi velocity", "method": {"name": "r²SCAN", "program": "The DFT code and BoltzTraP2 26.3.1", "known_error": "In our tests on 28 metals, its plasma frequencies missed the measured ones by 13% in the median and were mostly too high, most of all in the magnets Fe and FeSn, at 1.7 and 2.6 times the measured."}, "notes": ["BoltzTraP2 interpolated the bands from 352 irreducible k-points. The sums over the Fermi surface are at 300 K, without spin–orbit coupling. The plasma frequency is Drude's, unscreened. All electrons are taken to have one mean free path λ, which isn't calculated. Correlations that make electrons heavier are left out."], "values": {"plasma_frequency_eV": 3.28, "rms_fermi_velocity_1e5_m_per_s": 6.89, "resistivity_times_mean_free_path_1e-16_ohm_m2": 31.7, "lowest_plasma_frequency_eV": 3.2, "highest_plasma_frequency_eV": 3.45, "resistivity_times_mean_free_path_along_best_axis_1e-16_ohm_m2": 29.1, "resistivity_times_mean_free_path_along_worst_axis_1e-16_ohm_m2": 33.3}, "structure": {"cell": {"a": 9.068, "c": 5.739}, "sites": [["Y", "8h", 0.1996, 0.4025, 0], ["Zr", "2a", 0, 0, 0], ["As", "2b", 0, 0, 0.5], ["As", "8h", 0.0975, 0.7087, 0]], "relaxed_in": "r²SCAN", "starting_structure": "a calculated one from the Alexandria database"}, "ground_state": {"method": "r²SCAN", "program": "dft", "energy_above_hull_meV_per_atom": 16, "magnetic_order": "none"}, "notes_on_the_results": {"notes": ["The plasma frequency is 3.20 eV in the ab plane and 3.45 along c, with a root mean square of 3.28. On their own k-mesh, these sums have 0.21 states per eV and atom at the Fermi level.", "The resistivity times λ is 33.3 × 10⁻¹⁶ Ω m² in the ab plane and 29.1 along c, with a harmonic mean of 31.7."]}, "run_times": {"this_property": ["r²SCAN single point with band energies (10 atoms, 180 k-points, bands at 50 k-points): 21 s on 4 vCPUs (AMD EPYC).", "r²SCAN single point with band energies, 4 runs (10 atoms, 180 k-points): from 11 s (bands at 125 k-points) to 18 s (bands at 320 k-points) on 16 vCPUs (AMD EPYC), summing to 60 s.", "BoltzTraP2, band interpolation and Boltzmann transport, 3 runs (10 atoms, 8 bands): from 4 s (50 irreducible k-points) to 7 s (352 irreducible k-points) on 4 vCPUs (AMD EPYC), summing to 17 s.", "Together these used 19 vCPU-minutes."]}}